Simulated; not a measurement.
{"series": "on α-cristobalite SiO₂(101) with 4.9 single silanols per nm²: first RuCp₂ binds at O–H and loses Cp as CpH; and in this step H₂O replaces the grafted group's Cp with OH, releasing CpH, with or without a helper, whose own adsorption counts in energies from the gas", "what_changes": "the helping molecule", "about": "These values are gathered from the members' own records, and the series may have further members that aren't given here. A pair of members is compared in the methods that have both. The methods disagree on it if two put it in opposite orders, each by more than any stated margin, and it's otherwise too close to tell if one is within that margin. Signs are counted likewise. A percentage is null where the mean size is within the margin. Agreement between methods doesn't show that they're right.", "quantities": [{"quantity": "the adsorption energy, in eV", "methods_and_checks": ["Plane-wave PAW DFT on slabs in the DFT code, with no zero-point terms. A learned potential proposed the structures, r²SCAN+rVV10 converged them, and any other method is a single point on those. This sort of step missed our check against measurements. Against 4 measured apparent activation energies, of silanes with silica's OH and of water with Al–CH₃, with zero-point terms added, r²SCAN+rVV10 was off by 0.27 eV on average (31% of their mean size), and too low in 2. On the same structures the error was 0.26 eV (30%) in HSE06-D3(BJ), 0.28 eV (33%) in rev-vdW-DF2, 0.48 eV (56%) in RPBE. Of 5 differences over 0.3 eV between those cases, r²SCAN+rVV10 had the right sign in 3, and was off by 0.45 eV (55%) on average. One reference was measured in supercritical CO₂, and one is our slope through two measured rates. No barrier of a metal precursor, or on a nitride, was checked. As a rough test of energies, one molecule's ligand exchanges in r²SCAN+rVV10 released this share of a whole cycle's measured heat, which includes the film's condensation: 72% for Al₂O₃. RPBE has no dispersion term, so can put a state that dispersion binds, as it does a large adsorbed molecule, far too high. The methods' agreement is therefore also counted without it."], "members": [{"member": "none", "note": "Its own record lists a doubt.", "r²SCAN+rVV10": -0.99, "HSE06-D3(BJ)": -0.95, "rev-vdW-DF2": -0.91, "RPBE": -0.5, "ωB97M-V": -0.94}, {"member": "one H₂O from the gas, which passes the proton on", "r²SCAN+rVV10": -1.75, "HSE06-D3(BJ)": -1.57, "rev-vdW-DF2": -1.55, "RPBE": -0.67, "ωB97M-V": -1.61}], "agreement": {"margin": 0.03, "all methods but RPBE": {"on_each_member's_sign": {"agree": 2, "disagree": 0}, "on_each_pair's_order": {"agree": 1, "disagree": 0}}, "all methods": {"on_each_member's_sign": {"agree": 2, "disagree": 0}, "on_each_pair's_order": {"agree": 1, "disagree": 0}}, "HSE06-D3(BJ) against r²SCAN+rVV10": {"on_each_member's_sign": {"agree": 2, "disagree": 0}, "on_each_pair's_order": {"agree": 1, "disagree": 0}, "mean_difference": 0.11, "mean_absolute_difference_as_percent_of_the_mean_size": 8.0, "mean_absolute_difference_in_changes_between_members_as_percent_of_their_mean_size": 18.4}, "rev-vdW-DF2 against r²SCAN+rVV10": {"on_each_member's_sign": {"agree": 2, "disagree": 0}, "on_each_pair's_order": {"agree": 1, "disagree": 0}, "mean_difference": 0.14, "mean_absolute_difference_as_percent_of_the_mean_size": 10.2, "mean_absolute_difference_in_changes_between_members_as_percent_of_their_mean_size": 15.8}, "ωB97M-V against r²SCAN+rVV10": {"on_each_member's_sign": {"agree": 2, "disagree": 0}, "on_each_pair's_order": {"agree": 1, "disagree": 0}, "mean_difference": 0.095, "mean_absolute_difference_as_percent_of_the_mean_size": 6.9, "mean_absolute_difference_in_changes_between_members_as_percent_of_their_mean_size": 11.8}, "RPBE against r²SCAN+rVV10": {"on_each_member's_sign": {"agree": 2, "disagree": 0}, "on_each_pair's_order": {"agree": 1, "disagree": 0}, "mean_difference": 0.785, "mean_absolute_difference_as_percent_of_the_mean_size": 57.3, "mean_absolute_difference_in_changes_between_members_as_percent_of_their_mean_size": 77.6}}}, {"quantity": "the reaction energy, in eV", "methods_and_checks": ["Plane-wave PAW DFT on slabs in the DFT code, with no zero-point terms. A learned potential proposed the structures, r²SCAN+rVV10 converged them, and any other method is a single point on those. This sort of step missed our check against measurements. Against 4 measured apparent activation energies, of silanes with silica's OH and of water with Al–CH₃, with zero-point terms added, r²SCAN+rVV10 was off by 0.27 eV on average (31% of their mean size), and too low in 2. On the same structures the error was 0.26 eV (30%) in HSE06-D3(BJ), 0.28 eV (33%) in rev-vdW-DF2, 0.48 eV (56%) in RPBE. Of 5 differences over 0.3 eV between those cases, r²SCAN+rVV10 had the right sign in 3, and was off by 0.45 eV (55%) on average. One reference was measured in supercritical CO₂, and one is our slope through two measured rates. No barrier of a metal precursor, or on a nitride, was checked. As a rough test of energies, one molecule's ligand exchanges in r²SCAN+rVV10 released this share of a whole cycle's measured heat, which includes the film's condensation: 72% for Al₂O₃. RPBE has no dispersion term, so can put a state that dispersion binds, as it does a large adsorbed molecule, far too high. The methods' agreement is therefore also counted without it."], "members": [{"member": "none", "note": "Its own record lists a doubt.", "r²SCAN+rVV10": 2.32, "HSE06-D3(BJ)": 2.34, "rev-vdW-DF2": 2.58, "RPBE": 2.32, "ωB97M-V": 2.38}, {"member": "one H₂O from the gas, which passes the proton on", "r²SCAN+rVV10": 2.2, "HSE06-D3(BJ)": 2.18, "rev-vdW-DF2": 2.71, "RPBE": 2.13, "ωB97M-V": 2.29}], "agreement": {"margin": 0.03, "all methods but RPBE": {"on_each_member's_sign": {"agree": 2, "disagree": 0}, "on_each_pair's_order": {"agree": 0, "disagree": 1}}, "all methods": {"on_each_member's_sign": {"agree": 2, "disagree": 0}, "on_each_pair's_order": {"agree": 0, "disagree": 1}}, "HSE06-D3(BJ) against r²SCAN+rVV10": {"on_each_member's_sign": {"agree": 2, "disagree": 0}, "on_each_pair's_order": {"agree": 1, "disagree": 0}, "mean_difference": 0.0, "mean_absolute_difference_as_percent_of_the_mean_size": 0.9, "mean_absolute_difference_in_changes_between_members_as_percent_of_their_mean_size": 33.3}, "rev-vdW-DF2 against r²SCAN+rVV10": {"on_each_member's_sign": {"agree": 2, "disagree": 0}, "on_each_pair's_order": {"agree": 0, "disagree": 1}, "mean_difference": 0.385, "mean_absolute_difference_as_percent_of_the_mean_size": 17.0, "mean_absolute_difference_in_changes_between_members_as_percent_of_their_mean_size": 208.3}, "ωB97M-V against r²SCAN+rVV10": {"on_each_member's_sign": {"agree": 2, "disagree": 0}, "on_each_pair's_order": {"agree": 1, "disagree": 0}, "mean_difference": 0.075, "mean_absolute_difference_as_percent_of_the_mean_size": 3.3, "mean_absolute_difference_in_changes_between_members_as_percent_of_their_mean_size": 25.0}, "RPBE against r²SCAN+rVV10": {"on_each_member's_sign": {"agree": 2, "disagree": 0}, "on_each_pair's_order": {"agree": 1, "disagree": 0}, "mean_difference": -0.035, "mean_absolute_difference_as_percent_of_the_mean_size": 1.5, "mean_absolute_difference_in_changes_between_members_as_percent_of_their_mean_size": 58.3}}}]}